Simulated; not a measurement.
{"formula": "BaGdAuSe3", "space_group": "Cmcm", "property": "electric field gradients and quadrupole couplings", "method": {"name": "r²SCAN+rVV10", "program": "dft", "known_error": "These runs use the DFT code's usual PAW data, as the ground state did."}, "notes": ["The gradients are for atoms at rest. Vzz is the tensor's principal value of largest size. A coupling is the size of eQVzz/h, for the isotope's tabulated quadrupole moment Q (Stone, IAEA, INDC(NDS)-0833, 2021). A site's number counts its element's sites in the structure's order.", "Spin–orbit coupling is left out, which can move the gradients at and beside Gd and Au. In our tests it moved some heavy elements' by next to nothing, and Bi's in Bi₂Se₃ by over half.", "The gradient at Gd is less sure than the known error says: in our tests on three metals, Gd's was 0.4 to 1.6 times the measured one.", "The gradients are those of the magnetic state, whose order, uneven filling of the orbitals or slight distortion can give a site a gradient or an asymmetry that the structure's symmetry forbids. Where it makes a site's atoms differ, the largest is given. An NQR line leaves out the hyperfine field of that order, which would split it.", "The remaining notes are on the crystal's structure and ground state.", "The gap in r²SCAN+rVV10 is typically 20 to 30% too narrow, by our tests.", "r²SCAN+rVV10 can choose the wrong magnetic order, or give one to a crystal that really has none."], "caution": "Some of these results are doubtful; see the notes after them.", "structure": {"cell": {"a": 4.235, "b": 14.117, "c": 10.712}, "sites": [["Ba", "4c", 0, 0.2484, 0.25], ["Gd", "4a", 0, 0, 0], ["Au", "4c", 0, 0.5356, 0.25], ["Se", "4c", 0, 0.9208, 0.25], ["Se", "8f", 0, 0.3607, 0.5507]], "relaxed_in": "r²SCAN+rVV10", "starting_structure": "a measured one from the Crystallography Open Database"}, "values": {"sites": {"Ba": {"Vzz_1e21_V_per_m2": 1.21, "asymmetry": 0.0, "isotope": "137Ba", "quadrupole_coupling_size_MHz": 6.91, "highest_NQR_line_MHz": 3.45}, "Gd": {"Vzz_1e21_V_per_m2": 5.3, "asymmetry": 0.49, "isotope": "155Gd", "quadrupole_coupling_size_MHz": 163, "highest_NQR_line_MHz": 84.6}, "Au": {"Vzz_1e21_V_per_m2": -8.43, "asymmetry": 0.87, "Vzz_axis": "along c", "isotope": "197Au", "quadrupole_coupling_size_MHz": 111, "highest_NQR_line_MHz": 62.4}, "Se1": {"Vzz_1e21_V_per_m2": -14.0, "asymmetry": 0.52}, "Se2": {"Vzz_1e21_V_per_m2": 19.4, "asymmetry": 0.09}}}, "ground_state": {"method": "r²SCAN+rVV10", "program": "dft", "energy_above_hull_meV_per_atom": 3, "magnetic_order": "antiferromagnetic"}, "notes_on_the_results": {"notes": ["By Löwdin's projections in the DFT code, Au's d orbitals hold 9.72 electrons, and dxy + dx²−y² − (dxz + dyz)/2 − dz² is +0.02, with z along the axis of Vzz. These counts move charge from anions to cations, so they compare only between sites with like neighbours, and to about 0.03 electron. A positive imbalance makes Vzz more positive, but uneven p orbitals, which aren't counted, often outweigh it.", "The gradient at Au is less sure than the known error says. Those of linear gold(I) were 11 to 38% too small, and those of square-planar gold(III) up to 1.9 mm/s off, most of all where the measured one is near zero.", "Where the asymmetry is near 1, Vzz's sign and axis say little."]}, "run_times": {"this_property": ["r²SCAN+rVV10 single point with electric field gradients (24 atoms, 72 k-points, spin-polarised): 74 s on 16 vCPUs (Intel Xeon).", "r²SCAN+rVV10 single point (24 atoms, 72 k-points, spin-polarised): 3.4 min on 16 vCPUs (AMD EPYC).", "Together these used 73 vCPU-minutes."]}}